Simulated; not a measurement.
{"material": "amorphous Si₅₅Ge₁₉Nb₁₅Ga₁₁ oxide", "nominal_atomic_percent": {"Ga": 3.64, "Ge": 6.29, "Nb": 4.97, "O": 66.89, "Si": 18.21}, "how_its_cells_were_made": "The learned potential PET-MAD-S 1.6 cooled 6 melts of about 98 atoms (starting temperature 3600 to 4300 K) at 80 to 95 K/ps, with its pressure corrected to DFT's, to 45% of their starting temperature, and then to 300 K in a few ps. VASP, in r²SCAN+rVV10 without spin, then relaxed each glass's atoms and volume at 0 K. Springs kept the hot anions from pairing. So fast a quench leaves more disorder than a real glass has, and the composition may really crystallise or unmix.", "cell": "Number 4 of 6. One cell's values scatter about the glass's.", "atoms_in_the_cell": {"Ga": 3, "Ge": 6, "Nb": 5, "O": 65, "Si": 18}, "structure": {"method": "A learned potential's quench, last relaxed in r²SCAN+rVV10 by our DFT code.", "cubic_cell_side_angstrom": 11.284, "positions_angstrom": {"Ga": [[1.73, 8.16, 0.18], [6.55, 8.09, 2.83], [4.36, 9.9, 7.99]], "Ge": [[5.47, 0.76, 9.34], [9.44, 7.04, 9.98], [3.9, 3.9, 6.1], [9.99, 3.16, 8.54], [8.04, 1.67, 3.36], [10.9, 7.19, 3.52]], "Nb": [[6.59, 9.32, 5.63], [5.65, 1.25, 5.89], [0.39, 5.02, 10.61], [4.22, 6.8, 0.52], [8.46, 0.94, 10.36]], "O": [[7.34, 4.85, 0.57], [9.53, 9.65, 2.12], [4.41, 2.1, 9.8], [8.56, 3.53, 7.63], [0.98, 4.15, 0.89], [5.12, 5.05, 5.57], [0.7, 10.92, 7.78], [0.67, 9.52, 11.12], [2.6, 0.49, 3.27], [9.91, 6.48, 6.58], [5.48, 6.15, 10.57], [7.92, 8.13, 6.28], [2.89, 2.49, 1.53], [3.33, 9.3, 3.59], [9.53, 0.76, 3.4], [6.62, 4.13, 9.35], [9.34, 2.65, 10.09], [10.53, 7.23, 1.81], [5.15, 7.68, 1.76], [2.4, 0.11, 0.54], [1.18, 6.28, 6.77], [6.04, 2.89, 6.99], [10.73, 7.29, 8.81], [5.9, 2.87, 1.44], [2.68, 9.28, 7.91], [2.1, 1.77, 8.53], [4.15, 2.35, 5.36], [4.62, 11.17, 4.92], [9.06, 0.59, 0.8], [11.24, 4.34, 8.86], [6.49, 0.83, 11.06], [6.71, 9.61, 3.79], [6.05, 7.21, 4.38], [5.11, 8.91, 6.65], [3.59, 3.85, 7.84], [9.34, 7.44, 4.23], [5.17, 10.35, 9.57], [7.89, 6.39, 9.58], [3.53, 5.04, 1.07], [6.34, 4.92, 3.12], [2.39, 7.52, 1.83], [9.38, 8.4, 11.03], [2.51, 3.71, 10.31], [0.78, 8.5, 3.68], [8.98, 10.94, 9.39], [8.26, 3.22, 2.52], [4.62, 0.53, 1.6], [0.34, 8.66, 6.7], [10.82, 1.82, 7.87], [2.68, 6.91, 4.51], [0.38, 0.71, 10.21], [2.09, 10.47, 5.58], [7.09, 1.92, 4.78], [2.4, 4.44, 5.38], [6.96, 11.01, 6.26], [1.35, 6.53, 10.62], [10.0, 5.66, 10.97], [0.12, 0.17, 1.58], [0.36, 5.78, 4.24], [7.74, 5.57, 5.35], [7.07, 1.59, 8.85], [4.81, 0.54, 7.59], [7.88, 7.6, 1.73], [7.02, 0.67, 2.36], [3.44, 8.1, 10.78]], "Si": [[6.88, 5.36, 10.37], [2.34, 8.05, 3.39], [3.15, 10.71, 4.38], [11.2, 7.2, 7.24], [1.5, 9.8, 6.96], [5.99, 1.25, 1.29], [9.88, 11.22, 2.04], [3.07, 0.9, 1.78], [0.86, 11.07, 0.18], [1.67, 5.86, 5.25], [2.58, 3.81, 0.7], [7.07, 3.12, 8.18], [9.29, 8.23, 1.37], [0.7, 0.97, 8.62], [6.97, 4.01, 1.92], [3.19, 2.85, 9.05], [8.69, 6.87, 5.62], [6.27, 5.63, 4.61]]}}, "density": {"method": "The volume that VASP's r²SCAN+rVV10 gave after the learned potential's quench.", "known_error": "It was 4% from the measured density (root mean square) in 45 oxide glasses and dense films.", "g_per_cm3": 3.07}, "thermal_conductivity": {"method": "Calculated by the harmonic theory of Allen and Feldman, in r²SCAN+rVV10 without spin, by our plane-wave PAW DFT code. That relaxed the cell's atoms again at its volume, to 0.003 eV/Å, and found its force constants by perturbation theory, at 500 eV and Γ. They were interpolated to 4×4×4 wavevectors, with the long-ranged forces of the Born charges. A mode's diffusivity sums its couplings to the others by the heat flux, and we gave that sum's delta function a Gaussian's standard deviation of 1.4 meV, which is four spacings of the lower half of the modes. The modes have Bose–Einstein statistics, and the structure is frozen at every temperature. Anharmonicity, the long free paths of sound waves, any electrons' heat and a film's interfaces are left out.", "known_error": "It usually reads low, and it failed its check on films. For about 55 bulk oxide glasses at room temperature, it gave a median 0.8 of the measured value, and 0.65 to 1.1 for eight in ten. About a quarter of those were measured as diffusivities, which we multiplied by our own heat capacities. For 19 oxide and nitride films the median was 0.8 too, but that range was 0.5 to 1.6, and it predicted the changes between one laboratory's films no better than assuming none. In–Zn and In–Ga–Zn oxides read 0.45 to 0.75, and no oxide of Hf or Zr could be checked. Other temperatures are nearly unchecked, and the cold values can be much lower still, as Si₃N₄'s was at 100 K.", "at_300_k_w_per_m_k": 0.653, "along_x_y_and_z_at_300_k_w_per_m_k": [0.696, 0.604, 0.661], "by_temperature_w_per_m_k": {"100 K": 0.368, "150 K": 0.483, "200 K": 0.559, "250 K": 0.613, "300 K": 0.653, "400 K": 0.711, "500 K": 0.747, "600 K": 0.771}}, "dielectric_response": {"method": "Perturbation theory in r²SCAN+rVV10 by our DFT code, on a shifted 2×2×2 mesh, with the ions' part from the harmonic modes at Γ. One soft mode can dominate that part in a cell.", "known_error": "These weren't themselves checked against measurements. In 356 oxide cells both constants were a median 2% above those of a method in VASP, whose static constant erred by about 25% against measured oxides. That one was 1.6 to 1.8 times too high for five of nine films with much La or Zr, and only 0.4 to 0.6 of the four highest measured constants, those of Nb₂O₅, SrTa₂O₆, LaLuO₃ and a bismuth borate.", "electronic_dielectric_constant": 2.6, "static_dielectric_constant": 5.84, "mean_born_charges_e": {"Ga": 2.86, "Ge": 3.36, "Nb": 4.54, "O": -1.73, "Si": 3.37}}, "run_times": ["r²SCAN+rVV10 relaxation, perturbation theory with a field and Allen–Feldman sums in our DFT code (97 atoms): 439 s on 16 vCPUs (AMD EPYC)."]}